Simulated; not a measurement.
{"formula": "CaYNi2", "space_group": "R3m", "property": "one free layer's structure and bands, and the energy to peel it off the crystal", "method": {"name": "r²SCAN+rVV10", "program": "dft", "known_error": "Layers with moments or a Hubbard U are all but untested against measurement, and in our tests of r²SCAN+rVV10 on others its exfoliation energies lay within the wide scatter of measurements for three crystals and 35% under the one measurement for a fourth, and of gapless layers only graphene has been compared, whose work function it put 0.3 eV too low."}, "notes": ["The layer is polar, so its work functions are for its lower face and then its upper one, by the heights in its structure.", "The layer's values leave out spin–orbit coupling.", "The free layer keeps the order of spins that it has within the crystal, and no other was tried.", "r²SCAN can give a metal moments that the real one lacks, so the layer's may be false, and so may the bands that it has with them.", "The layer was relaxed with about 14 Å of vacuum between its images, keeping its symmetry, and wasn't tested for distortions or unstable vibrations. Its cell is converged to about 0.3% by its stress, with any steps made between relaxations in fixed cells.", "The space group and the ground state are the bulk crystal's, as are the sizes of the errors in the later notes, though their warnings about the method hold for the layer too."], "caution": "Some of these results are doubtful; see the notes after them.", "values": {"exfoliation_energy_meV_per_Å2": 75.4, "exfoliation_energy_meV_per_atom": 253, "layer_band_gap_eV": 0.0, "layer_states_at_fermi_level_per_eV_per_atom": 0.7, "layer_work_function_eV": [3.03, 3.15], "layer_step_in_vacuum_level_eV": 0.12, "layer_magnetic_order": "ferromagnetic", "layer_net_moment_μB_per_formula_unit": 0.95, "layer_thickness_between_outermost_nuclei_Å": 3.48, "layer_strain_when_freed_percent": 1.4, "layer_spacing_in_the_crystal_Å": 7.02, "shortest_contact_between_layers_Å": 4.06}, "structure": {"free_layer": {"layer_group_in_its_standard_setting": "p6mm", "cell": {"a": 3.995, "b": 3.995, "gamma": 120.0}, "columns": ["element", "x", "y", "height_Å", "moment_within_its_sphere_μB"], "atoms": [["Ca", 0.0, 0.0, -1.742, 0.02], ["Y", 0.0, 0.0, 1.742, -0.01], ["Ni", 0.3333, 0.6667, 0.16, 0.33], ["Ni", 0.6667, 0.3333, 0.16, 0.33]], "relaxed_in": "r²SCAN+rVV10"}, "bulk_crystal": {"cell": {"a": 3.94, "c": 21.07}, "sites": [["Ca", "3a", 0, 0, 0], ["Y", "3a", 0, 0, 0.1736], ["Ni", "3a", 0, 0, 0.4267], ["Ni", "3a", 0, 0, 0.7609]], "relaxed_in": "r²SCAN+rVV10", "starting_structure": "a calculated one from the Alexandria database"}}, "ground_state": {"method": "r²SCAN+rVV10", "program": "dft", "energy_above_hull_meV_per_atom": 98, "magnetic_order": "ferromagnetic", "kind_of_order_is_decided_in_this_method": false}, "notes_on_the_results": {"notes": ["Those differ slightly, which adds to the error of any difference between the runs, and can by itself fail a check.", "The shortest contact between the crystal's layers is Ca–Y, which may be partly a chemical bond, unlike those in the van der Waals crystals of our tests.", "The remaining notes are on the crystal's structure and ground state.", "The magnetic order is undecided, since the lowest states are too close to rank with confidence. DFT often gives a metal weak moments that the real one lacks, so this one's may not be real."]}, "run_times": {"this_property": ["r²SCAN+rVV10 single point, 2 runs (4 atoms, 1,960 k-points, spin-polarised): 54 s to 1.7 min each on 16 vCPUs (AMD EPYC).", "r²SCAN+rVV10 single point, 2 runs (4 atoms, 196 k-points, spin-polarised, cell with vacuum): 38 to 98 s each on 4 vCPUs.", "r²SCAN+rVV10 relaxation in a fixed cell, 3 runs (4 atoms, 196 k-points, spin-polarised, cell with vacuum): from 51 s (4 steps) to 87 s (6 steps) on 16 vCPUs, summing to 3.3 min.", "r²SCAN+rVV10 single point with band energies (4 atoms, 196 k-points, bands at 114 k-points, spin-polarised, cell with vacuum): 37 s on 16 vCPUs (AMD EPYC).", "Together these used 1.9 vCPU-hours."]}}